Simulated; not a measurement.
{"formula": "CuSbSe2", "space_group": "Pnma", "property": "point defect", "of": {"defect": "Mg on Cu's site"}, "method": {"name": "HSE06 supercell at one k-point, with the atoms held where r²SCAN+rVV10 left them after a search in PBEsol, and corrected for its size", "program": "VASP 6.6.1, with our DFT code for the band gap and the permittivities, and pydefect 0.10.1 for the correction", "known_error": "Twenty donors' levels were 0.13 eV from measured ones on average, but the eight deeper than 0.1 eV were 0.3 off and the worst 1.2."}, "notes": ["Charges from +1 to −1 were calculated, in a supercell of 64 atoms whose images lie 10.2 Å apart. There, at one mean-value k-point, away from Γ, VASP relaxed ten defect structures with PBEsol, and then, with r²SCAN+rVV10, the best at each charge that the defect held. A relaxation stops, often at its first step in the second functional, once it is predicted to gain under 4 meV more in the first or 8 meV in the second, and that gain is counted. One that runs out of steps may have up to 50 meV left. The size correction (after Kumagai and Oba) uses a static permittivity of 16 to 55 by axis.", "Only the nearest neighbours are listed, so longer bonds may be left out.", "The remaining notes are on the crystal's structure and ground state.", "r²SCAN+rVV10 puts Cu's and Ag's filled d levels too high, so such a compound's gap is typically 0.6 to 1.1 eV too narrow, and can close."], "caution": "Some of these results are doubtful; see the notes after them.", "structure": {"cell": {"a": 6.347, "b": 3.969, "c": 14.923}, "sites": [["Cu", "4c", 0.2462, 0.25, 0.1716], ["Sb", "4c", 0.2749, 0.25, 0.9404], ["Se", "4c", 0.1213, 0.25, 0.3236], ["Se", "4c", 0.3756, 0.25, 0.5972]], "relaxed_in": "r²SCAN+rVV10", "starting_structure": "a calculated one from the Materials Project"}, "values": {"host_band_gap_eV": 1.21, "stable_charges": [1, 0], "transition_levels": [{"charges": "+1/0", "above_valence_band_eV": null, "below_conduction_band_eV": null}]}, "ground_state": {"method": "r²SCAN+rVV10", "program": "our DFT code", "energy_above_hull_meV_per_atom": 0, "magnetic_order": "none"}, "notes_on_the_results": {"notes": ["VASP then ran HSE06 on two of the defect's structures and on the perfect cell, with the atoms held. Those are the states that were stable in r²SCAN or might become so, and the hybrid hasn't tested any other charge. The valence-band top is the perfect cell's highest level, moved by r²SCAN's step from its k-point to the true top, and the gap of 1.2 eV is HSE06's by our DFT code. These values leave out spin–orbit coupling, which narrows the ground state's gap by 0.04 eV.", "A carrier is widely spread in the hybrid. In so small a cell its exchange with itself and the size correction then make its level too deep, so that isn't settled.", "As the Fermi level rises through the gap, the defect's charge goes from +1 to 0. (+1/0) isn't settled, and came out 1.00 eV above the valence-band top and 0.20 eV below the conduction-band bottom. No negative state was found to be stable in the gap.", "Counting from the valence-band top, the study from r²SCAN+rVV10's energies, in the same gap, has (+1/0) shallow, about 0.01 eV from the conduction-band bottom by a hydrogen-like model.", "At a charge of +1, it has 4 Se at 2.50 to 2.55 Å, where Cu had 4 Se at 2.40 Å. At a charge of 0, with one unpaired electron, it has 4 Se at 2.54 to 2.58 Å, where Cu had 4 Se at 2.40 Å.", "At a charge of 0 a carrier has a wide orbital, which in so small a cell gains up to 0.09 eV too much by exchange with itself, so it may be bound that much less.", "At a charge of −1 the extra electrons spread widely from each of the search's usual starting structures that settled in PBEsol, whose conduction band lies too low. So four distorted starting structures were relaxed again at a k-point where that band lies 0.48 eV higher. None gave a settled structure with those electrons localised in the gap. A DX centre isn't ruled out."]}, "run_times": {"this_property": ["Our DFT code, r²SCAN single point, 2 runs (16 atoms): 11 s (24 k-points) and 31 s (112 k-points) on 4 vCPUs (AMD EPYC).", "Our DFT code, r²SCAN single point with band energies, 3 runs (16 atoms, 72 k-points): from 9 s (bands at 32 k-points) to 17 s (bands at 95 k-points) on 16 vCPUs (AMD EPYC), summing to 36 s.", "Our DFT code, r²SCAN single point with band energies, 2 runs (16 atoms): 22 s (72 k-points, bands at 6 k-points) and 24 s (64 k-points, bands at 4 k-points) on 4 vCPUs (AMD EPYC).", "Our DFT code, HSE06 single point with band energies (16 atoms, 64 k-points, bands at 3 k-points): 3.3 min on 32 vCPUs (AMD EPYC).", "Our DFT code, HSE06 single point (16 atoms, 64 k-points): 2.2 min on 32 vCPUs (AMD EPYC).", "Our DFT code, r²SCAN DFPT Γ-point phonons, permittivity and Born charges with their ground state (16 atoms, 72 k-points, 200-point k-mesh for the density and further k-points of its own for the field's response): 6.0 min on 16 vCPUs (AMD EPYC).", "pydefect, finite-size charge corrections, 10 runs: 2 to 3 s each on 4 vCPUs (AMD EPYC), summing to 28 s.", "Its runs, timed or not, include those on the perfect crystal, and the semilocal search for the defect's structures."]}}